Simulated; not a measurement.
{"formula": "Nb2AlC", "space_group": "P6_3/mmc", "property": "optical phonons", "units": {"highest phonon at Γ without LO–TO splitting": "cm⁻¹", "highest phonon at Γ with LO–TO splitting": "cm⁻¹"}, "notes": ["The starting structure is a calculated one from the Materials Project, with 8 atoms in the primitive cell.", "A method without structure_from relaxed the crystal itself. Its time sums all of its runs on this crystal, with any search of magnetic orders. A method with structure_from starts from that ground state, whose runs its time leaves out, and so does one with relaxed_again_from, which then relaxes the crystal by its own method. Runs on elements and free atoms, which many crystals share, are mostly left out too. Machines differ, so like runs' times can differ severalfold. K-points are counted before symmetry."], "calculated": {"learned potentials": [{"method": "PET-MAD, harmonic, on a structure that the potential relaxed and DFT didn't", "program": "the learned potential PET-MAD", "relaxed_again_from": "r²SCAN", "calculation": "harmonic phonons in a learned potential", "values": {"highest phonon at Γ without LO–TO splitting": 617}, "vCPU_hours": 0.061, "longest_run": "phonopy, phonon spectrum and thermal properties from given force constants (8 atoms): 2 s on 4 vCPUs (AMD EPYC)"}, {"method": "PET-OMAD, harmonic, on a structure that the potential relaxed and DFT didn't", "program": "the learned potential PET-OMAD", "relaxed_again_from": "r²SCAN", "calculation": "harmonic phonons in a learned potential", "values": {"highest phonon at Γ without LO–TO splitting": 648}, "vCPU_hours": 0.056, "longest_run": "phonopy, phonon spectrum and thermal properties from given force constants (8 atoms): 2 s on 4 vCPUs (AMD EPYC)"}, {"method": "PET-OMat, harmonic, on a structure that the potential relaxed and DFT didn't", "program": "the learned potential PET-OMat", "relaxed_again_from": "r²SCAN", "calculation": "harmonic phonons in a learned potential", "values": {"highest phonon at Γ without LO–TO splitting": 628}, "vCPU_hours": 0.052, "longest_run": "phonopy, phonon spectrum and thermal properties from given force constants (8 atoms): 2 s on 4 vCPUs (AMD EPYC)"}], "the local density approximation": [{"method": "LDA", "program": "our DFT code", "structure_from": "LDA", "calculation": "lattice dynamics at Γ", "qualified_as": {"highest phonon at Γ with LO–TO splitting": "the same as without the splitting, since it is a metal in LDA"}, "values": {"highest phonon at Γ without LO–TO splitting": 663, "highest phonon at Γ with LO–TO splitting": 663}, "vCPU_hours": 0.26, "longest_run": "Our DFT code, LDA DFPT Γ-point phonons with their ground state (8 atoms, 1,024 k-points): 58 s on 16 vCPUs (Intel Xeon)"}], "GGAs": [{"method": "AM05", "program": "VASP 6.6.1", "structure_from": "AM05", "calculation": "lattice dynamics at Γ", "qualified_as": {"highest phonon at Γ with LO–TO splitting": "the same as without the splitting, since it is a metal in AM05"}, "values": {"highest phonon at Γ without LO–TO splitting": 659, "highest phonon at Γ with LO–TO splitting": 659}}, {"method": "BLYP", "program": "our DFT code", "structure_from": "BLYP", "calculation": "lattice dynamics at Γ", "qualified_as": {"highest phonon at Γ with LO–TO splitting": "the same as without the splitting, since it is a metal in BLYP"}, "values": {"highest phonon at Γ without LO–TO splitting": 589, "highest phonon at Γ with LO–TO splitting": 589}, "vCPU_hours": 0.15, "longest_run": "Our DFT code, BLYP DFPT Γ-point phonons with their ground state (8 atoms, 1,024 k-points): 34 s on 16 vCPUs (AMD EPYC)"}, {"method": "PBE", "program": "our DFT code", "structure_from": "PBE", "calculation": "lattice dynamics at Γ", "qualified_as": {"highest phonon at Γ with LO–TO splitting": "the same as without the splitting, since it is a metal in PBE"}, "values": {"highest phonon at Γ without LO–TO splitting": 633, "highest phonon at Γ with LO–TO splitting": 633}, "vCPU_hours": 0.16, "longest_run": "Our DFT code, PBE DFPT Γ-point phonons with their ground state (8 atoms, 1,024 k-points): 37 s on 16 vCPUs (AMD EPYC)"}, {"method": "PBEsol", "program": "our DFT code", "structure_from": "PBEsol", "calculation": "lattice dynamics at Γ", "qualified_as": {"highest phonon at Γ with LO–TO splitting": "the same as without the splitting, since it is a metal in PBEsol"}, "values": {"highest phonon at Γ without LO–TO splitting": 656, "highest phonon at Γ with LO–TO splitting": 656}, "vCPU_hours": 0.13, "longest_run": "Our DFT code, PBEsol DFPT Γ-point phonons with their ground state (8 atoms, 1,024 k-points): 30 s on 16 vCPUs (AMD EPYC)"}, {"method": "PBEsol, harmonic, on the crystal relaxed again in that", "program": "our DFT code", "relaxed_again_from": "r²SCAN", "calculation": "harmonic phonons", "values": {"highest phonon at Γ without LO–TO splitting": 655}, "vCPU_hours": 6.5, "longest_run": "Our DFT code, PBEsol single point (32 atoms, 256 k-points): 2.3 min on 16 vCPUs (Intel Xeon)"}, {"method": "revPBE", "program": "our DFT code", "structure_from": "revPBE", "calculation": "lattice dynamics at Γ", "qualified_as": {"highest phonon at Γ with LO–TO splitting": "the same as without the splitting, since it is a metal in revPBE"}, "values": {"highest phonon at Γ without LO–TO splitting": 626, "highest phonon at Γ with LO–TO splitting": 626}, "vCPU_hours": 0.14, "longest_run": "Our DFT code, revPBE DFPT Γ-point phonons with their ground state (8 atoms, 1,024 k-points): 32 s on 16 vCPUs (AMD EPYC)"}, {"method": "RPBE", "program": "our DFT code", "structure_from": "RPBE", "calculation": "lattice dynamics at Γ", "qualified_as": {"highest phonon at Γ with LO–TO splitting": "the same as without the splitting, since it is a metal in RPBE"}, "values": {"highest phonon at Γ without LO–TO splitting": 623, "highest phonon at Γ with LO–TO splitting": 623}, "vCPU_hours": 0.19, "longest_run": "Our DFT code, RPBE DFPT Γ-point phonons with their ground state (8 atoms, 1,024 k-points): 42 s on 16 vCPUs (AMD EPYC)"}], "GGAs with dispersion forces": [{"method": "BEEF-vdW", "program": "VASP 6.6.1", "structure_from": "BEEF-vdW", "calculation": "lattice dynamics at Γ", "qualified_as": {"highest phonon at Γ with LO–TO splitting": "the same as without the splitting, since it is a metal in BEEF-vdW"}, "values": {"highest phonon at Γ without LO–TO splitting": 627, "highest phonon at Γ with LO–TO splitting": 627}}, {"method": "optB86b-vdW", "program": "VASP 6.6.1", "structure_from": "optB86b-vdW", "calculation": "lattice dynamics at Γ", "qualified_as": {"highest phonon at Γ with LO–TO splitting": "the same as without the splitting, since it is a metal in optB86b-vdW"}, "values": {"highest phonon at Γ without LO–TO splitting": 640, "highest phonon at Γ with LO–TO splitting": 640}}, {"method": "optB88-vdW", "program": "VASP 6.6.1", "structure_from": "optB88-vdW", "calculation": "lattice dynamics at Γ", "qualified_as": {"highest phonon at Γ with LO–TO splitting": "the same as without the splitting, since it is a metal in optB88-vdW"}, "values": {"highest phonon at Γ without LO–TO splitting": 624, "highest phonon at Γ with LO–TO splitting": 624}}, {"method": "PBE+D3", "program": "our DFT code", "structure_from": "PBE+D3", "calculation": "lattice dynamics at Γ", "qualified_as": {"highest phonon at Γ with LO–TO splitting": "the same as without the splitting, since it is a metal in PBE+D3"}, "values": {"highest phonon at Γ without LO–TO splitting": 651, "highest phonon at Γ with LO–TO splitting": 651}, "vCPU_hours": 0.13, "longest_run": "Our DFT code, PBE+D3 DFPT Γ-point phonons with their ground state (8 atoms, 1,024 k-points): 29 s on 16 vCPUs (AMD EPYC)"}, {"method": "rev-vdW-DF2", "program": "VASP 6.6.1", "structure_from": "rev-vdW-DF2", "calculation": "lattice dynamics at Γ", "qualified_as": {"highest phonon at Γ with LO–TO splitting": "the same as without the splitting, since it is a metal in rev-vdW-DF2"}, "values": {"highest phonon at Γ without LO–TO splitting": 639, "highest phonon at Γ with LO–TO splitting": 639}}, {"method": "revPBE+D3", "program": "our DFT code", "structure_from": "revPBE+D3", "calculation": "lattice dynamics at Γ", "qualified_as": {"highest phonon at Γ with LO–TO splitting": "the same as without the splitting, since it is a metal in revPBE+D3"}, "values": {"highest phonon at Γ without LO–TO splitting": 662, "highest phonon at Γ with LO–TO splitting": 662}, "vCPU_hours": 0.22, "longest_run": "Our DFT code, revPBE+D3 DFPT Γ-point phonons with their ground state (8 atoms, 1,024 k-points): 49 s on 16 vCPUs (AMD EPYC)"}, {"method": "rVV10", "program": "VASP 6.6.1", "structure_from": "rVV10", "calculation": "lattice dynamics at Γ", "qualified_as": {"highest phonon at Γ with LO–TO splitting": "the same as without the splitting, since it is a metal in rVV10"}, "values": {"highest phonon at Γ without LO–TO splitting": 612, "highest phonon at Γ with LO–TO splitting": 612}}, {"method": "vdW-DF-cx", "program": "VASP 6.6.1", "structure_from": "vdW-DF-cx", "calculation": "lattice dynamics at Γ", "qualified_as": {"highest phonon at Γ with LO–TO splitting": "the same as without the splitting, since it is a metal in vdW-DF-cx"}, "values": {"highest phonon at Γ without LO–TO splitting": 649, "highest phonon at Γ with LO–TO splitting": 649}}, {"method": "vdW-DF2", "program": "VASP 6.6.1", "structure_from": "vdW-DF2", "calculation": "lattice dynamics at Γ", "qualified_as": {"highest phonon at Γ with LO–TO splitting": "the same as without the splitting, since it is a metal in vdW-DF2"}, "values": {"highest phonon at Γ without LO–TO splitting": 573, "highest phonon at Γ with LO–TO splitting": 573}}, {"method": "vdW-DF3-opt2", "program": "VASP 6.6.1", "structure_from": "vdW-DF3-opt2", "calculation": "lattice dynamics at Γ", "qualified_as": {"highest phonon at Γ with LO–TO splitting": "the same as without the splitting, since it is a metal in vdW-DF3-opt2"}, "values": {"highest phonon at Γ without LO–TO splitting": 641, "highest phonon at Γ with LO–TO splitting": 641}}], "meta-GGAs": [{"method": "LAK", "program": "VASP 6.6.1", "structure_from": "LAK", "calculation": "lattice dynamics at Γ", "qualified_as": {"highest phonon at Γ with LO–TO splitting": "the same as without the splitting, since it is a metal in LAK"}, "values": {"highest phonon at Γ without LO–TO splitting": 619, "highest phonon at Γ with LO–TO splitting": 619}}, {"method": "MS2", "program": "VASP 6.6.1", "structure_from": "MS2", "calculation": "lattice dynamics at Γ", "qualified_as": {"highest phonon at Γ with LO–TO splitting": "the same as without the splitting, since it is a metal in MS2"}, "values": {"highest phonon at Γ without LO–TO splitting": 651, "highest phonon at Γ with LO–TO splitting": 651}}, {"method": "OFR2", "program": "VASP 6.6.1", "structure_from": "OFR2", "calculation": "lattice dynamics at Γ", "qualified_as": {"highest phonon at Γ with LO–TO splitting": "the same as without the splitting, since it is a metal in OFR2"}, "values": {"highest phonon at Γ without LO–TO splitting": 635, "highest phonon at Γ with LO–TO splitting": 635}}, {"method": "revTPSS", "program": "VASP 6.6.1", "structure_from": "revTPSS", "calculation": "lattice dynamics at Γ", "qualified_as": {"highest phonon at Γ with LO–TO splitting": "the same as without the splitting, since it is a metal in revTPSS"}, "values": {"highest phonon at Γ without LO–TO splitting": 654, "highest phonon at Γ with LO–TO splitting": 654}}, {"method": "r²SCAN", "program": "our DFT code", "structure_from": "r²SCAN", "calculation": "lattice dynamics at Γ", "qualified_as": {"highest phonon at Γ with LO–TO splitting": "the same as without the splitting, since it is a metal in r²SCAN"}, "values": {"highest phonon at Γ without LO–TO splitting": 634, "highest phonon at Γ with LO–TO splitting": 634}, "vCPU_hours": 0.76, "longest_run": "Our DFT code, r²SCAN DFPT Γ-point phonons with their ground state (8 atoms, 1,024 k-points): 2.9 min on 16 vCPUs (Intel Xeon)"}, {"method": "r²SCAN+D3", "program": "our DFT code", "structure_from": "r²SCAN+D3", "calculation": "lattice dynamics at Γ", "qualified_as": {"highest phonon at Γ with LO–TO splitting": "the same as without the splitting, since it is a metal in r²SCAN+D3"}, "values": {"highest phonon at Γ without LO–TO splitting": 643, "highest phonon at Γ with LO–TO splitting": 643}, "vCPU_hours": 0.83, "longest_run": "Our DFT code, r²SCAN+D3 DFPT Γ-point phonons with their ground state (8 atoms, 1,024 k-points): 3.1 min on 16 vCPUs (Intel Xeon)"}, {"method": "r²SCAN+D4", "program": "our DFT code", "structure_from": "r²SCAN+D4", "calculation": "lattice dynamics at Γ", "qualified_as": {"highest phonon at Γ with LO–TO splitting": "the same as without the splitting, since it is a metal in r²SCAN+D4"}, "values": {"highest phonon at Γ without LO–TO splitting": 638, "highest phonon at Γ with LO–TO splitting": 638}, "vCPU_hours": 0.22, "longest_run": "Our DFT code, r²SCAN+D4 finite-difference Γ-point phonons with their ground state (8 atoms, 1,024 k-points): 50 s on 16 vCPUs (AMD EPYC)"}, {"method": "r²SCAN+rVV10", "program": "our DFT code", "structure_from": "r²SCAN+rVV10", "calculation": "lattice dynamics at Γ", "qualified_as": {"highest phonon at Γ with LO–TO splitting": "the same as without the splitting, since it is a metal in r²SCAN+rVV10"}, "values": {"highest phonon at Γ without LO–TO splitting": 640, "highest phonon at Γ with LO–TO splitting": 640}, "vCPU_hours": 0.31, "longest_run": "Our DFT code, r²SCAN+rVV10 finite-difference Γ-point phonons with their ground state (8 atoms, 1,024 k-points): 69 s on 16 vCPUs (AMD EPYC)"}, {"method": "r²SCAN, harmonic", "program": "our DFT code", "structure_from": "r²SCAN", "calculation": "harmonic phonons", "qualified_as": {"highest phonon at Γ with LO–TO splitting": "the same as without the splitting, since it is a metal in r²SCAN"}, "values": {"highest phonon at Γ without LO–TO splitting": 634, "highest phonon at Γ with LO–TO splitting": 634}, "vCPU_hours": 14, "longest_run": "Our DFT code, r²SCAN single point (32 atoms, 256 k-points): 8.2 min on 16 vCPUs (Intel Xeon)"}, {"method": "r²SCAN-L", "program": "VASP 6.6.1", "structure_from": "r²SCAN-L", "calculation": "lattice dynamics at Γ", "qualified_as": {"highest phonon at Γ with LO–TO splitting": "the same as without the splitting, since it is a metal in r²SCAN-L"}, "values": {"highest phonon at Γ without LO–TO splitting": 621, "highest phonon at Γ with LO–TO splitting": 621}}, {"method": "SCAN", "program": "VASP 6.6.1", "structure_from": "SCAN", "calculation": "lattice dynamics at Γ", "qualified_as": {"highest phonon at Γ with LO–TO splitting": "the same as without the splitting, since it is a metal in SCAN"}, "values": {"highest phonon at Γ without LO–TO splitting": 638, "highest phonon at Γ with LO–TO splitting": 638}}], "hybrid functionals": [{"method": "B3LYP", "program": "our DFT code", "structure_from": "B3LYP", "calculation": "lattice dynamics at Γ", "qualified_as": {"highest phonon at Γ with LO–TO splitting": "the same as without the splitting, since it is a metal in B3LYP"}, "values": {"highest phonon at Γ without LO–TO splitting": 626, "highest phonon at Γ with LO–TO splitting": 626}, "vCPU_hours": 11, "longest_run": "Our DFT code, B3LYP finite-difference Γ-point phonons with their ground state (8 atoms, 1,024 k-points): 21 min on 32 vCPUs (AMD EPYC)"}, {"method": "HSE06", "program": "our DFT code", "structure_from": "HSE06", "calculation": "lattice dynamics at Γ", "qualified_as": {"highest phonon at Γ with LO–TO splitting": "the same as without the splitting, since it is a metal in HSE06"}, "values": {"highest phonon at Γ without LO–TO splitting": 665, "highest phonon at Γ with LO–TO splitting": 665}, "vCPU_hours": 5.1, "longest_run": "Our DFT code, HSE06 finite-difference Γ-point phonons with their ground state (8 atoms, 1,024 k-points): 9.5 min on 32 vCPUs (AMD EPYC)"}, {"method": "HSE06+D3", "program": "our DFT code", "structure_from": "HSE06+D3", "calculation": "lattice dynamics at Γ", "qualified_as": {"highest phonon at Γ with LO–TO splitting": "the same as without the splitting, since it is a metal in HSE06+D3"}, "values": {"highest phonon at Γ without LO–TO splitting": 686, "highest phonon at Γ with LO–TO splitting": 686}, "vCPU_hours": 7.8, "longest_run": "Our DFT code, HSE06+D3 finite-difference Γ-point phonons with their ground state (8 atoms, 1,024 k-points): 14 min on 32 vCPUs (Intel Xeon)"}, {"method": "HSEsol", "program": "our DFT code", "structure_from": "HSEsol", "calculation": "lattice dynamics at Γ", "qualified_as": {"highest phonon at Γ with LO–TO splitting": "the same as without the splitting, since it is a metal in HSEsol"}, "values": {"highest phonon at Γ without LO–TO splitting": 678, "highest phonon at Γ with LO–TO splitting": 678}, "vCPU_hours": 11, "longest_run": "Our DFT code, HSEsol finite-difference Γ-point phonons with their ground state (8 atoms, 1,024 k-points): 21 min on 32 vCPUs (AMD EPYC)"}, {"method": "PBE0", "program": "our DFT code", "structure_from": "PBE0", "calculation": "lattice dynamics at Γ", "qualified_as": {"highest phonon at Γ with LO–TO splitting": "the same as without the splitting, since it is a metal in PBE0"}, "caution": "Some of these results are doubtful; see the notes after them.", "values": {"highest phonon at Γ without LO–TO splitting": 669, "highest phonon at Γ with LO–TO splitting": 669}, "vCPU_hours": 44, "longest_run": "Our DFT code, PBE0 finite-difference Γ-point phonons with their ground state (8 atoms, 1,024 k-points): 83 min on 32 vCPUs (AMD EPYC)", "notes_on_the_results": {"notes": ["The forces are far from proportional to the displacements, so these frequencies are rough."]}}, {"method": "r²SCAN0", "program": "our DFT code", "structure_from": "r²SCAN0", "calculation": "lattice dynamics at Γ", "qualified_as": {"highest phonon at Γ with LO–TO splitting": "the same as without the splitting, since it is a metal in r²SCAN0"}, "caution": "Some of these results are doubtful; see the notes after them.", "values": {"highest phonon at Γ without LO–TO splitting": 661, "highest phonon at Γ with LO–TO splitting": 661}, "vCPU_hours": 199, "longest_run": "Our DFT code, r²SCAN0 finite-difference Γ-point phonons with their ground state (8 atoms, 1,024 k-points): 6.2 h on 32 vCPUs (Intel Xeon)", "notes_on_the_results": {"notes": ["The forces are far from proportional to the displacements, so these frequencies are rough."]}}, {"method": "r²SCANh", "program": "our DFT code", "structure_from": "r²SCANh", "calculation": "lattice dynamics at Γ", "qualified_as": {"highest phonon at Γ with LO–TO splitting": "the same as without the splitting, since it is a metal in r²SCANh"}, "values": {"highest phonon at Γ without LO–TO splitting": 644, "highest phonon at Γ with LO–TO splitting": 644}, "vCPU_hours": 11, "longest_run": "Our DFT code, r²SCANh finite-difference Γ-point phonons with their ground state (8 atoms, 1,024 k-points): 21 min on 32 vCPUs (Intel Xeon)"}]}, "without_a_value": [{"methods": ["the dielectric response, on r²SCAN in our DFT code"], "why": "Our set-up doesn't run it: A permittivity needs an insulator, and this crystal has no gap, or almost none. That goes by its ground state in r²SCAN, and not by the real crystal."}, {"methods": ["the dielectric response, on HSE06 in our DFT code"], "why": "Our set-up doesn't run it: A permittivity needs an insulator, and this crystal has no gap, or almost none. That goes by its ground state in HSE06, and not by the real crystal."}, {"methods": ["the dielectric response, on HSE06+D3 in our DFT code"], "why": "Our set-up doesn't run it: A permittivity needs an insulator, and this crystal has no gap, or almost none. That goes by its ground state in HSE06+D3, and not by the real crystal."}, {"methods": ["the dielectric response, on HSEsol in our DFT code"], "why": "Our set-up doesn't run it: A permittivity needs an insulator, and this crystal has no gap, or almost none. That goes by its ground state in HSEsol, and not by the real crystal."}, {"methods": ["the dielectric response, on PBE0 in our DFT code"], "why": "Our set-up doesn't run it: A permittivity needs an insulator, and this crystal has no gap, or almost none. That goes by its ground state in PBE0, and not by the real crystal."}, {"methods": ["the dielectric response, on B3LYP in our DFT code"], "why": "Our set-up doesn't run it: A permittivity needs an insulator, and this crystal has no gap, or almost none. That goes by its ground state in B3LYP, and not by the real crystal."}, {"methods": ["the dielectric response, on r²SCANh in our DFT code"], "why": "Our set-up doesn't run it: A permittivity needs an insulator, and this crystal has no gap, or almost none. That goes by its ground state in r²SCANh, and not by the real crystal."}, {"methods": ["the dielectric response, on r²SCAN0 in our DFT code"], "why": "Our set-up doesn't run it: A permittivity needs an insulator, and this crystal has no gap, or almost none. That goes by its ground state in r²SCAN0, and not by the real crystal."}, {"methods": ["the dielectric response, on LDA in our DFT code"], "why": "Our set-up doesn't run it: A permittivity needs an insulator, and this crystal has no gap, or almost none. That goes by its ground state in LDA, and not by the real crystal."}, {"methods": ["the dielectric response, on PBEsol in our DFT code"], "why": "Our set-up doesn't run it: A permittivity needs an insulator, and this crystal has no gap, or almost none. That goes by its ground state in PBEsol, and not by the real crystal."}, {"methods": ["the dielectric response, on RPBE in our DFT code"], "why": "Our set-up doesn't run it: A permittivity needs an insulator, and this crystal has no gap, or almost none. That goes by its ground state in RPBE, and not by the real crystal."}, {"methods": ["the dielectric response, on revPBE in our DFT code"], "why": "Our set-up doesn't run it: A permittivity needs an insulator, and this crystal has no gap, or almost none. That goes by its ground state in revPBE, and not by the real crystal."}, {"methods": ["the dielectric response, on BLYP in our DFT code"], "why": "Our set-up doesn't run it: A permittivity needs an insulator, and this crystal has no gap, or almost none. That goes by its ground state in BLYP, and not by the real crystal."}, {"methods": ["the dielectric response, on revPBE+D3 in our DFT code"], "why": "Our set-up doesn't run it: A permittivity needs an insulator, and this crystal has no gap, or almost none. That goes by its ground state in revPBE+D3, and not by the real crystal."}, {"methods": ["the dielectric response, on r²SCAN+rVV10 in our DFT code"], "why": "Our set-up doesn't run it: A permittivity needs an insulator, and this crystal has no gap, or almost none. That goes by its ground state in r²SCAN+rVV10, and not by the real crystal."}, {"methods": ["the dielectric response, on r²SCAN+D3 in our DFT code"], "why": "Our set-up doesn't run it: A permittivity needs an insulator, and this crystal has no gap, or almost none. That goes by its ground state in r²SCAN+D3, and not by the real crystal."}, {"methods": ["the dielectric response, on r²SCAN+D4 in our DFT code"], "why": "Our set-up doesn't run it: A permittivity needs an insulator, and this crystal has no gap, or almost none. That goes by its ground state in r²SCAN+D4, and not by the real crystal."}, {"methods": ["the dielectric response, on PBE in our DFT code"], "why": "Our set-up doesn't run it: A permittivity needs an insulator, and this crystal has no gap, or almost none. That goes by its ground state in PBE, and not by the real crystal."}, {"methods": ["the dielectric response, on PBE+D3 in our DFT code"], "why": "Our set-up doesn't run it: A permittivity needs an insulator, and this crystal has no gap, or almost none. That goes by its ground state in PBE+D3, and not by the real crystal."}]}